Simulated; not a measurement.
{"series": "Ru(C6H6)(chd)* + O* → Ru(cyclo[CH2CHCHCHCHCH])(C6H6)* + OH* (chd is 1,3-cyclohexadiene, C6H8) (C6H6 is benzene, C6H6), on the clean faces of conductors", "what_changes": "the face", "about": "These values are gathered from the members' own records, and the series may have further members that aren't given here. A pair of members is compared in the methods that have both. The methods disagree on it if two put it in opposite orders, each by more than any stated margin, and it's otherwise too close to tell if one is within that margin. Signs are counted likewise. A percentage is null where the mean size is within the margin. Agreement between methods doesn't show that they're right.", "quantities": [{"quantity": "the reaction's energy, in eV", "methods_and_checks": ["Plane-wave PAW DFT. rev-vdW-DF2 made the structures and vibrations, from starts that learned potentials proposed, and r²SCAN+rVV10, optB88-vdW and RPBE are single points on those structures. optB88-vdW is close kin to rev-vdW-DF2, so their agreement shows little, and RPBE has no dispersion, so it binds large fragments too weakly. A star marks what is adsorbed. Each fragment is alone in its cell on a clean face, where a film that grows is crowded and rough. Energies are electronic, with no zero-point energy unless they say so. Against 9 binding energies of H, O and small molecules on Ru, Rh and Ir, derived from measurements, the mean absolute error was 0.33 eV (29% of the mean size) in rev-vdW-DF2, 0.49 (43%) in r²SCAN+rVV10, 0.33 (29%) in optB88-vdW and 0.29 (25%) in RPBE. In rev-vdW-DF2, all of them were too strong. RPBE's error is mostly that of NH₃ and two alkanes, which it binds too weakly or not at all. In rev-vdW-DF2, 7 differences between them of over 0.2 eV (0.61 on average) were 25% off, and 100% had the right sign. So rev-vdW-DF2 missed our pass mark (0.2 eV and 25%, with differences under 50% off and 85% right in sign). Trends between faces are barely tested. No measured case had a halogen, a precursor or a large ligand, or was on Mo or a compound. In all 26 whole reactions that were checked against tabulated enthalpies (of metal halides, carbonyls and RuO₄), all four methods put the way from the gaseous precursor to the film too far uphill, by a mean 1.6 to 1.9 eV a molecule (47% to 57% of the mean size). Their spread doesn't show this error, and how it's shared among the steps is unknown."], "members": [{"member": "Ru(0001)", "note": "Ru(C6H6)(chd)* is taken as it lands from the gas, with no full bond from its Ru to the slab. A form with one may be much lower, and may be the one in which it lands on another face. Ru(cyclo[CH2CHCHCHCHCH])(C6H6)* has a ring that lies on the slab, and holds its Ru by only one carbon, so it's well on the way to splitting.", "rev-vdW-DF2": -1.81, "r²SCAN+rVV10": -2.04, "optB88-vdW": -1.62, "RPBE": -0.32}, {"member": "Ru(10-11)", "note": "Ru(C6H6)(chd)* is taken as it lands from the gas, with no full bond from its Ru to the slab. A form with one may be much lower, and may be the one in which it lands on another face. Ru(cyclo[CH2CHCHCHCHCH])(C6H6)* has a ring that lies on the slab, and holds its Ru by only one carbon, so it's well on the way to splitting.", "rev-vdW-DF2": -2.98, "r²SCAN+rVV10": -3.31, "optB88-vdW": -2.83, "RPBE": -1.55}, {"member": "Ru(10-15)", "note": "Ru(C6H6)(chd)* has a ring that lies on the slab, and holds its Ru by only one carbon, so it's well on the way to splitting. Ru(cyclo[CH2CHCHCHCHCH])(C6H6)* has a ring that lies on the slab, and holds its Ru by only one carbon, so it's well on the way to splitting.", "rev-vdW-DF2": -1.68, "r²SCAN+rVV10": -1.71, "optB88-vdW": -1.76, "RPBE": -1.72}], "agreement": {"margin": 0.05, "all methods but RPBE": {"on_each_member's_sign": {"agree": 3, "disagree": 0}, "on_each_pair's_order": {"agree": 2, "disagree": 1}}, "all methods": {"on_each_member's_sign": {"agree": 3, "disagree": 0}, "on_each_pair's_order": {"agree": 1, "disagree": 2}}, "r²SCAN+rVV10 against rev-vdW-DF2": {"on_each_member's_sign": {"agree": 3, "disagree": 0}, "on_each_pair's_order": {"agree": 3, "disagree": 0}, "mean_difference": -0.197, "mean_absolute_difference_as_percent_of_the_mean_size": 9.1, "mean_absolute_difference_in_changes_between_members_as_percent_of_their_mean_size": 23.1}, "optB88-vdW against rev-vdW-DF2": {"on_each_member's_sign": {"agree": 3, "disagree": 0}, "on_each_pair's_order": {"agree": 2, "disagree": 1}, "mean_difference": 0.0867, "mean_absolute_difference_as_percent_of_the_mean_size": 6.5, "mean_absolute_difference_in_changes_between_members_as_percent_of_their_mean_size": 20.8}, "RPBE against rev-vdW-DF2": {"on_each_member's_sign": {"agree": 3, "disagree": 0}, "on_each_pair's_order": {"agree": 1, "disagree": 2}, "mean_difference": 0.96, "mean_absolute_difference_as_percent_of_the_mean_size": 45.7, "mean_absolute_difference_in_changes_between_members_as_percent_of_their_mean_size": 117.7}}}, {"quantity": "the barrier, as the rise from the reactants to the highest of them, the top and the products, in eV", "methods_and_checks": ["Plane-wave PAW DFT. rev-vdW-DF2 made the structures and vibrations, from starts that learned potentials proposed, and r²SCAN+rVV10, optB88-vdW and RPBE are single points on those structures. optB88-vdW is close kin to rev-vdW-DF2, so their agreement shows little, and RPBE has no dispersion, so it binds large fragments too weakly. A star marks what is adsorbed. Each fragment is alone in its cell on a clean face, where a film that grows is crowded and rough. Energies are electronic, with no zero-point energy unless they say so. Against 15 barriers of small molecules on Ru, Rh, Ir and NiAl, derived from measurements (three are those of functionals that match molecular beams, one of them RPBE), the mean absolute error was 0.41 eV (46% of the mean size) in rev-vdW-DF2, 0.50 (55%) in r²SCAN+rVV10, 0.35 (39%) in optB88-vdW and 0.16 (18%) in RPBE. On average rev-vdW-DF2 put the 7 from the gas 0.56 eV (77%) too low, the 5 splittings on the surface 0.29 eV (31%) too low and the 3 recombinations 0.28 eV (22%) too high. In rev-vdW-DF2, 29 differences between them of over 0.2 eV (0.87 on average) were 58% off, and 86% had the right sign. So rev-vdW-DF2 missed our pass mark (0.2 eV and 25%, with differences under 50% off and 85% right in sign). RPBE met it. Trends between faces are barely tested. No measured case had a halogen, a precursor or a large ligand, or was on Mo or a silicide. In all 26 whole reactions that were checked against tabulated enthalpies (of metal halides, carbonyls and RuO₄), all four methods put the way from the gaseous precursor to the film too far uphill, by a mean 1.6 to 1.9 eV a molecule (47% to 57% of the mean size). Their spread doesn't show this error, and how it's shared among the steps is unknown."], "members": [{"member": "Ru(0001)", "note": "Ru(C6H6)(chd)* is taken as it lands from the gas, with no full bond from its Ru to the slab. A form with one may be much lower, and may be the one in which it lands on another face. Ru(cyclo[CH2CHCHCHCHCH])(C6H6)* has a ring that lies on the slab, and holds its Ru by only one carbon, so it's well on the way to splitting.", "rev-vdW-DF2": 2.06, "r²SCAN+rVV10": 2.27, "optB88-vdW": 1.93, "RPBE": 1.76}, {"member": "Ru(10-11)", "note": "Ru(C6H6)(chd)* is taken as it lands from the gas, with no full bond from its Ru to the slab. A form with one may be much lower, and may be the one in which it lands on another face. Ru(cyclo[CH2CHCHCHCHCH])(C6H6)* has a ring that lies on the slab, and holds its Ru by only one carbon, so it's well on the way to splitting.", "r²SCAN+rVV10": 2.33, "optB88-vdW": 2.19, "RPBE": 2.68}, {"member": "Ru(10-15)", "note": "Ru(C6H6)(chd)* has a ring that lies on the slab, and holds its Ru by only one carbon, so it's well on the way to splitting. Ru(cyclo[CH2CHCHCHCHCH])(C6H6)* has a ring that lies on the slab, and holds its Ru by only one carbon, so it's well on the way to splitting.", "rev-vdW-DF2": 2.03, "r²SCAN+rVV10": 2.29, "optB88-vdW": 1.85, "RPBE": 1.65}]}]}